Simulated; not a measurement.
{"formula": "Ti2AgN", "space_group": "Pmmn", "property": "optical response and colour of a metal", "method": {"name": "r²SCAN", "program": "dft", "known_error": "In our tests on 21 metals, its reflectance near 633 nm missed the measured one by 4 percentage points in the median, but by 19 to 28 in copper, TiN and AuAl₂, and in an earlier test by 38 in VN."}, "notes": ["The spectrum is that of independent particles, without local fields or spin–orbit coupling. The free electrons' damping isn't calculated, but taken as 0.1 eV. The transitions between bands are smeared by 0.1 eV, and their lifetimes, which would smooth peaks and dips, are left out.", "A reflectance is a flat surface's at normal incidence, and the colour is that of its mirror reflection in daylight. They and ε are means over polarisations. The film is free-standing and has that mean ε, and the sunlight is AM1.5G. The sphere is far smaller than the wavelength, and a value for a range is a mean over photon energy.", "r²SCAN puts the filled d bands of Ag too high, so any transitions from them begin too low, in a true metal by some tenths of an eV.", "The lowest plasmon is taken as the first energy at which ε₁ rises through zero with an ε₂ under 2, or under 5 if that zero is sharp. The strongest peak of energy loss can lie far higher. Over 8 eV ε₁ often grazes zero, so the plasmon can be many eV wide, and another zero could have counted. Its energy hasn't been tested against measurement."], "structure": {"origin_choice": 2, "cell": {"a": 3.015, "b": 4.098, "c": 8.688}, "sites": [["Ti", "2a", 0.25, 0.25, 0.0718], ["Ti", "2a", 0.25, 0.25, 0.745], ["Ag", "2a", 0.25, 0.25, 0.4165], ["N", "2b", 0.25, 0.75, 0.0967]], "relaxed_in": "r²SCAN", "starting_structure": "a calculated one from the Alexandria database"}, "values": {"unscreened_plasma_energy_of_free_electrons_eV": 2.46, "least_unscreened_plasma_energy_over_polarisations_eV": 1.91, "polarisation_of_plasmon_and_onset": "along b", "lowest_plasmon_eV": 12.97, "interband_onset_eV": null, "reflectance_percent": {"450 nm": 48, "550 nm": 51, "633 nm": 56, "650 nm": 58}, "permittivity_at_633_nm": {"ε1": -2.6, "ε2": 19}, "interband_ε2": {"0.5 eV": 57, "0.75 eV": 43, "1 eV": 39, "1.25 eV": 31, "1.5 eV": 31, "2 eV": 18, "3 eV": 13, "5 eV": 7.9}, "plasmonic_quality_−ε1/ε2_at_633_nm": 0.14, "colour_CIELAB": {"L*": 77, "a*": 1, "b*": 3, "C*": 3}, "sunlight_absorbed_by_an_opaque_piece_percent": 44, "daylight_through_a_10_nm_film_percent": 26, "width_of_hyperbolic_range_eV": 0.0, "absorption_of_a_small_sphere_in_water_um2_per_um3": {"400 to 700 nm": 17, "700 to 1350 nm": 4.5}, "mean_interband_ε2_from_800_to_2500_nm": 39}, "ground_state": {"method": "r²SCAN", "program": "dft", "energy_above_hull_meV_per_atom": 36, "magnetic_order": "none"}, "notes_on_the_results": {"notes": ["The free electrons' plasma energy is 2.46 eV (2.5 along a, 2.9 along b and 1.9 along c). The plasmon is given for light polarised along b, where the crystal conducts best. That polarisation's ε₁ first rises through zero at 0.41 eV, but with an ε₂ of 71 that is too damped to count as a plasmon. The lowest zero that is sharp, or has little loss, is the plasmon at 12.97 eV.", "For light polarised along b, the ε₂ of the transitions between bands is already over 1 at 0.3 eV, the lowest energy that is looked at, so no onset is given. A clear window, in which it stays under 1 just above the plasmon, is looked for only where the plasmon lies under 5 eV.", "The absorption of a small sphere of it in water has no strong, clear peak between 0.5 and 5 eV, but rises to 56 μm² per μm³ by 5 eV. The sphere's plasmon needs ε₁ near −3.5 and a small ε₂.", "From 4.26 eV to 5.26 eV, ε₁ is negative for one polarisation and positive for another, and that is the widest of several such stretches. But to count as hyperbolic it has to be larger in size than ε₂ in both, and no such range is 0.05 eV wide. Within that stretch it comes nearest at 4.40 eV, where ε is 0.94 + 8.0i along a, −2.3 + 9.0i along b and 2.1 + 5.5i along c."]}, "run_times": {"this_property": ["r²SCAN single point with independent-particle optics (8 atoms, 576 k-points, 288-point k-mesh for the optics, 104 bands, k·p interpolation between the k-points): 61 s on 4 vCPUs (AMD EPYC)."]}}